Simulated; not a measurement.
{"formula": "InAl2As3", "space_group": "Cc", "property": "point defect", "of": {"defect": "Si on Al's site", "site": ["Al", "4a", 0.0006, 0.4172, 1]}, "method": {"name": "r²SCAN+rVV10 supercell at one k-point, searched from several starting structures in PBEsol, corrected for its size, and set against HSE06's band edges", "program": "VASP 6.6.1, with our DFT code for the band edges and the permittivity, and pydefect 0.10.1 for the correction", "known_error": "Twenty donors' levels were 0.15 eV from measured ones on average, but the seven deeper than 0.1 eV were 0.4 off and the worst 1.4; formation energies were 0.5 eV off for Schottky and Frenkel pairs, nearly all in halides, and a like calculation of neutral oxygen vacancies was 0.8 eV off."}, "notes": ["Charges from +1 to −1 were calculated, in a supercell of 48 atoms whose images lie 10.8 Å apart. There, at one mean-value k-point, away from Γ, VASP relaxed eleven defect structures with PBEsol, and then, with r²SCAN+rVV10, the best at each charge that the defect held. A relaxation stops, often at its first step in the second functional, once it is predicted to gain under 4 meV more in the first or 8 meV in the second, and that gain is counted. One that runs out of steps may have up to 50 meV left. The size correction (after Kumagai and Oba) uses a static permittivity of 11.4 to 11.6 by axis. Of two sites it is on the one that is lowest at a charge of +1, by 0.04 eV in PBEsol. Its other charges were started only there, and on another site its levels may differ.", "The remaining notes are on the crystal's structure and ground state.", "The gap in r²SCAN+rVV10 is typically 20 to 30% too narrow, by our tests."], "caution": "Some of these results are doubtful; see the notes after them.", "values": {"host_band_gap_eV": 2.04, "stable_charges": [1, -1], "further_charges_may_be_stable": true, "transition_levels": [{"charges": "+1/-1", "above_valence_band_eV": 2.0, "below_conduction_band_eV": 0.03}], "formation_energy_with_fermi_level_at_valence_band_top_eV": {"+1": -0.62, "-1": 3.39}, "formation_energy_with_fermi_level_in_mid_gap_eV": 0.4, "growth_for_these_energies": {"favours_the_defect": "most", "chemical_potentials_from_elements_at_0_K_eV": {"Si": 0.0, "Al": -0.99}, "in_equilibrium_with": ["solid InAlAs₂ from Alexandria", "solid SiAs (structure by analogy)"]}}, "structure": {"cell": {"a": 7.094, "b": 12.304, "c": 7.09, "beta": 109.35}, "sites": [["In", "4a", 0, 0.0862, 0], ["Al", "4a", 0.0007, 0.2534, 0.5007], ["Al", "4a", 0.0006, 0.4172, 1], ["As", "4a", 0.1075, 0.4178, 0.3675], ["As", "4a", 0.1329, 0.2605, 0.8693], ["As", "4a", 0.1367, 0.0926, 0.3901]], "relaxed_in": "r²SCAN+rVV10", "starting_structure": "a calculated one from the Alexandria database"}, "ground_state": {"method": "r²SCAN+rVV10", "program": "our DFT code", "energy_above_hull_meV_per_atom": 3, "magnetic_order": "none"}, "notes_on_the_results": {"notes": ["Aligned by the mean electrostatic potential, HSE06's valence-band top lies 0.20 eV below r²SCAN+rVV10's, and its conduction-band bottom 0.10 eV above r²SCAN+rVV10's, whose gap is 1.74 eV with the supercell's settings. Unless it is said below, a deep level stays put while those edges move, so its depth changes by that edge's shift.", "The level (+1/−1) takes more than one electron at once, but there the charge 0 lies 0.02 eV higher by a hydrogen-like estimate, so near that a negative U isn't shown.", "At a charge of +1, it has 4 As at 2.38 to 2.41 Å, where Al had 4 As at 2.45 Å. At a charge of −1, it has 3 As at 2.39 to 2.44 Å, where Al had 4 As at 2.45 Å (of which 1 As is now 3.66 Å away), and lies 1.4 Å off the site.", "These energies put the crystal 3 meV per atom above its competing phases of other formulas, which is within the functional's error, so it is taken as level with them, which narrows the chemical potentials' range or fixes them.", "With the Fermi level less than 0.62 eV above the valence-band top its energy is below zero, so it would form until it had pushed the Fermi level back.", "The level (+1/−1) lies so near the conduction-band bottom that the charge −1 may not be stable. Only the nearest neighbours are listed, so longer bonds may be left out."]}, "run_times": {"this_property": ["Our DFT code, r²SCAN single point, 2 runs (12 atoms): 22 s (36 k-points) and 24 s (135 k-points) on 4 vCPUs.", "Our DFT code, r²SCAN single point with band energies, 3 runs (12 atoms): from 26 s (4×4×4 k-mesh, bands at 4 k-points) to 30 s (36 k-points, bands at 64 k-points) on 4 vCPUs (Intel Xeon), summing to 83 s.", "Our DFT code, HSE06 single point with band energies (12 atoms, 36 k-points, bands at 2 k-points): 85 s on 16 vCPUs (AMD EPYC).", "Our DFT code, r²SCAN DFPT Γ-point phonons, permittivity and Born charges with their ground state (12 atoms, 60 k-points, 6×6×6 k-mesh for the density and further k-points of its own for the field's response): 10 min on 4 vCPUs (Intel Xeon 6975P-C).", "pydefect, finite-size charge corrections, 10 runs: 2 to 3 s each on 4 vCPUs, summing to 22 s.", "Its runs, timed or not, include those on the perfect crystal, and any on an element, but not those behind its hull of competing phases."]}}